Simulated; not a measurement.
{"formula": "Ba4Sr5Ca4", "space_group": "I4/m", "property": "electric field gradients and quadrupole couplings", "method": {"name": "r²SCAN", "program": "dft", "known_error": "In our tests on 74 crystals, 83 quadrupole couplings of various elements lay typically 10% from the measured ones, and within 25% four times in five, though small ones can be far off."}, "notes": ["The gradients are for atoms at rest. Vzz is the tensor's principal value of largest size. A coupling is the size of eQVzz/h, for the isotope's tabulated quadrupole moment Q (Stone, IAEA, INDC(NDS)-0833, 2021). A site's number counts its element's sites in the structure's order."], "caution": "Some of these results are doubtful; see the notes after them.", "structure": {"cell": {"a": 15.432, "c": 6.021}, "sites": [["Ba", "8h", 0.1542, 0.2358, 0], ["Sr", "2a", 0, 0, 0], ["Sr", "8h", 0.3011, 0.4672, 0], ["Ca", "8h", 0.0699, 0.6061, 0]], "relaxed_in": "r²SCAN", "starting_structure": "a calculated one from the Alexandria database"}, "values": {"sites": {"Ba": {"Vzz_1e21_V_per_m2": -3.79, "asymmetry": 0.71, "Vzz_axis": "at right angles to c", "isotope": "137Ba", "quadrupole_coupling_size_MHz": 21.6, "highest_NQR_line_MHz": 11.7}, "Sr1": {"Vzz_1e21_V_per_m2": -0.29, "asymmetry": 0.0, "isotope": "87Sr", "quadrupole_coupling_size_MHz": 2.16, "highest_NQR_line_MHz": 0.36}, "Sr2": {"Vzz_1e21_V_per_m2": -1.44, "asymmetry": 0.5, "isotope": "87Sr", "quadrupole_coupling_size_MHz": 10.6, "highest_NQR_line_MHz": 1.73}, "Ca": {"Vzz_1e21_V_per_m2": 0.43, "asymmetry": 0.29, "isotope": "43Ca", "quadrupole_coupling_size_MHz": 0.422, "highest_NQR_line_MHz": 0.09}}}, "ground_state": {"method": "r²SCAN", "program": "dft", "energy_above_hull_meV_per_atom": 43, "magnetic_order": "none"}, "notes_on_the_results": {"notes": ["At Sr1, Sr2 and Ca, a coarser mesh of k-points may change the gradient by up to a quarter, or by 0.04 × 10²¹ V/m² where it is small.", "The remaining notes are on the crystal's structure and ground state.", "No moments are counted, by the atomic spheres and the net moment, but the run that gives the ground state's energy is spin-polarised, which the real crystal may not be. Its spin density's absolute value adds up to 0.22 μB per atom. Other results here may be for a state without spin."]}, "run_times": {"this_property": ["r²SCAN single point with electric field gradients, 2 runs (13 atoms): 15 s (160 k-points) and 20 s (324 k-points) on 16 vCPUs (AMD EPYC)."]}}